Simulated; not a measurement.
{"formula": "CaSn0.25Ru0.75O3", "space_group": "Pnma", "property": "random alloy", "of": {"alloy": "CaSn1-xRuxO3", "x": 0.75}, "method": {"name": "r²SCAN on a special quasirandom cell of 80 atoms, at 0 K and without the entropy of mixing", "program": "The DFT code, and icet 4.0 for the arrangement", "known_error": "We have no test on such alloys, and in our tests on eight alloys of two metals, the mixing energy missed the measured or fitted one by 17 meV per atom on average, and by 48 in Cu–Au."}, "notes": ["In our tests two codes' mixing energies differed by up to 1.3 meV per atom, which here would be 0.03 eV in the interaction parameter.", "In our tests on metals, r²SCAN made strong magnets' moments 14% too large on average, and gave moments to many that have no magnetic order, which can also shift a mixing energy.", "Without a U, r²SCAN's gap in a compound with moments on an open d shell can be several times too narrow, or missing.", "Spin–orbit coupling is left out, though it is strong on Ru, and can change or remove the moments, and with them the order and any gap.", "The cell holds only 4 Sn atoms, so it is a rough stand-in for a random alloy.", "The distances are means over each shared site's 6 nearest atoms.", "The formation energy is relative to fcc Ca, hcp Ru, grey Sn and O₂ molecules."], "structure": {"cell": {"a": 5.581, "b": 7.714, "c": 5.389}, "sites": [["Ca", "4c", 0.0573, 0.25, 0.4849], [{"Sn": 0.25, "Ru": 0.75}, "4a", 0, 0, 0], ["O", "4c", 0.4699, 0.25, 0.5972], ["O", "8d", 0.2023, 0.5497, 0.6982]], "relaxed_in": "r²SCAN", "starting_structure": "one between the relaxed CaSnO3 and CaRuO3, both begun in the structure of CaSnO3, which is a measured one from the Crystallography Open Database"}, "values": {"mixing_energy_meV_per_atom": 15.7, "interaction_parameter_eV_per_shared_site": 0.419, "formation_energy_eV_per_atom": -2.165, "net_spin_moment_μB_per_atom": 0.3, "mean_sizes_of_spin_moments_in_atomic_spheres_μB": {"Ru": 1.13, "O": 0.12}, "density_g_per_cm3": 5.54, "volume_Å3_per_atom": 11.6, "volume_above_vegards_law_percent": 0.1, "mean_nearest_neighbour_distances_Å": {"Sn–O": 2.05, "Ru–O": 2.0}}, "ground_state": {"method": "r²SCAN", "program": "dft", "energy_above_hull_meV_per_atom": 16}, "notes_on_the_results": {"notes": ["The cell has no gap in r²SCAN, so HSE06 wasn't run.", "The mixing energy takes the end members on the cell's own k-points, and would be 15.7 meV per atom with them on their usual meshes. In our tests on small cells of metals, the k-points left errors of up to 4 meV per atom in the mixing energy.", "The cell's spins were started in the ferromagnetic order that was found for CaRuO3. No other start was tried, so a lower state may exist, and a real alloy's spins may be disordered. The mixing energy is taken from each end member's own lowest state, which for CaSnO3 has no moments.", "The structure is the supercell's average, in CaSnO3's symmetry, and the atoms lie up to 0.09 Å from its sites. A learned potential took the relaxation's first steps, and DFT finished it."]}, "run_times": {"this_property": ["r²SCAN single point, 3 runs (20 atoms): from 10 s (36 k-points, spin-polarised) to 52 s (150 k-points) on 4 vCPUs, summing to 72 s.", "r²SCAN relaxation (20 atoms, 36 k-points, 5 steps): 17 s on 4 vCPUs (Intel Xeon).", "r²SCAN single point with band energies (20 atoms, 36 k-points, bands at 71 k-points): 7 s on 16 vCPUs (AMD EPYC).", "r²SCAN single point with band energies (20 atoms, 36 k-points, bands at 8 k-points): 17 s on 4 vCPUs (Intel Xeon).", "r²SCAN+SOC single point with band energies (20 atoms, 24 k-points, bands at 13 k-points): 12 s on 16 vCPUs (AMD EPYC).", "The learned potential PET-MAD, first guess at the structure, which DFT may not use (20 atoms): 12 s on 4 vCPUs (Intel Xeon).", "r²SCAN single point, 7 runs (20 atoms): from 9 s (36 k-points, spin-polarised) to 22 s (100 k-points, spin-polarised, light settings) on 4 vCPUs (AMD EPYC), summing to 2.1 min.", "r²SCAN single point, 21 runs: from 11 s (20 atoms, 90 k-points, spin-polarised, light settings) to 9.3 min (80 atoms, 120 k-points, spin-polarised) on 16 vCPUs (AMD EPYC), summing to 18 min.", "r²SCAN relaxation, 6 runs (spin-polarised): from 24 s (20 atoms, 200 k-points, 6 steps) to 7.9 min (80 atoms, 60 k-points, 5 steps) on 16 vCPUs (AMD EPYC), summing to 12 min.", "r²SCAN single point with band energies, 2 runs (20 atoms, 392 k-points, spin-polarised): 22 s (bands at 4 k-points) and 31 s (bands at 172 k-points) on 16 vCPUs (AMD EPYC).", "The learned potential PET-OMat, relaxations of the shaken end members, with the choice of their supercell (80 atoms): 27 s on 4 vCPUs (Intel Xeon).", "icet and the learned potential PET-OMat, search for a special quasirandom structure, and its relaxation to start DFT from (80 atoms): 45 s on 4 vCPUs (Intel Xeon).", "Together these used 8.6 vCPU-hours.", "Of these, the runs added for a random alloy's supercell (methods run: r²SCAN, a learned potential) used 8.5 vCPU-hours.", "A calculation may also rest on runs that weren't added for it.", "Its runs, timed or not, include those on its pure end members."]}}